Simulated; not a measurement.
{"formula": "Ca2PdAs2", "space_group": "C2/m", "property": "plasma frequency and Fermi velocity", "method": {"name": "r²SCAN", "program": "The DFT code and BoltzTraP2 26.3.1", "known_error": "In our tests on 28 metals, its plasma frequencies missed the measured ones by 13% in the median and were mostly too high, most of all in the magnets Fe and FeSn, at 1.7 and 2.6 times the measured."}, "notes": ["BoltzTraP2 interpolated the bands from 257 irreducible k-points. The sums over the Fermi surface are at 300 K, without spin–orbit coupling. The plasma frequency is Drude's, unscreened. All electrons are taken to have one mean free path λ, which isn't calculated. Correlations that make electrons heavier are left out."], "values": {"plasma_frequency_eV": 1.73, "rms_fermi_velocity_1e5_m_per_s": 3.38, "resistivity_times_mean_free_path_1e-16_ohm_m2": 69.4, "lowest_plasma_frequency_eV": 1.43, "highest_plasma_frequency_eV": 1.94, "resistivity_times_mean_free_path_along_best_axis_1e-16_ohm_m2": 56.9, "resistivity_times_mean_free_path_along_worst_axis_1e-16_ohm_m2": 81.3}, "structure": {"cell": {"a": 10.58, "b": 4.385, "c": 10.83, "beta": 117.16}, "sites": [["Ca", "4i", 0.0904, 0, 0.3999], ["Ca", "4i", 0.2981, 0, 0.8596], ["Pd", "4i", 0.4339, 0, 0.1866], ["As", "4i", 0.0333, 0, 0.9034], ["As", "4i", 0.3734, 0, 0.3891]], "relaxed_in": "r²SCAN", "starting_structure": "a calculated one from the Alexandria database"}, "ground_state": {"method": "r²SCAN", "program": "dft", "energy_above_hull_meV_per_atom": 53, "magnetic_order": "none"}, "notes_on_the_results": {"notes": ["The plasma frequency is 1.94 eV along b, 1.79 at 9° from c and 1.43 at 9° from the normal to the bc plane, with a root mean square of 1.73. On their own k-mesh, these sums have 0.23 states per eV and atom at the Fermi level.", "The resistivity times λ is 56.9 × 10⁻¹⁶ Ω m² at 15° from the normal to the ab plane, 74.8 at 15° from a and 81.3 along b, with a harmonic mean of 69.4."]}, "run_times": {"this_property": ["r²SCAN single point with band energies, 3 runs (10 atoms, 240 k-points): from 16 s (bands at 128 k-points) to 24 s (bands at 320 k-points) on 16 vCPUs (AMD EPYC), summing to 58 s.", "BoltzTraP2, band interpolation and Boltzmann transport, 2 runs (10 atoms, 4 bands): 3 s (128 irreducible k-points) and 3 s (257 irreducible k-points) on 4 vCPUs (Intel Xeon).", "Together these used 16 vCPU-minutes."]}}